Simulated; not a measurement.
{"material": "ScGa on Ge(111)", "family": "metallic compounds on silicon and germanium", "design": {"semiconductor": "Ge", "face": "(111)", "contact": "ScGa"}, "name": "ScGa on Ge(111)", "semiconductor": "Ge", "semiconductor_face": "(111)", "contact": "ScGa", "contact_structure": "relaxed from COD 2310243", "contact_space_group": "Cmcm", "spin": "none, so any magnetic order is left out", "terminating_element": null, "segregated_element": null, "method": "Periodic cells of alternating semiconductor and contact, each with two interfaces and its own orientation of the contact, which takes the strain. The learned potential PET-MAD chose each cell's endings and arrangement. Our DFT code then relaxed all but the semiconductor's middle in r²SCAN (PAW, 480 eV). A barrier joins r²SCAN's Fermi level to the bulk's HSE06 band edges through the electrostatic potential in that middle, with spin–orbit coupling in the valence edge. It and the interface energy are means of the cell's two interfaces. The interface energy is against the bulk semiconductor and the strained contact, whose strain energy is the learned potential's, at the chemical potentials given, which are in the middle of any range that is left free, and against the pure element for any added atoms. That with no reservoir has each cell at the potentials that favour it least, of those that the two crystals allow. A relaxation has settled once its forces are under 0.12 eV/Å and the next step promises under 0.03 eV, or once they are under 0.35 eV/Å and two steps have gained under 0.03 eV.", "check_against_measurements": {"summary": "This method failed its comparison with measurements on such contacts. Against published barriers of 12 compound contacts on Si and Ge, half of them sputtered nitrides and most with one reading, it was 0.30 eV off (root mean square). The difference between two contacts was 0.36 eV off, which is worse than the 0.26 eV of predicting none, and had the right sign in only 7 of 18 pairs that differ by 0.2 eV or more. Three of the nitrides, including the worst miss, had an amorphous layer at the interface, which the calculation lacks, but it fails without them too. SiGe and interface energies are unchecked. So these values are this method's, and aren't known to be a real contact's.", "properties": {}}, "known_limit": "In the comparison with measurements, six of the seven contacts on Ge whose electron barriers were calculated under 0.35 eV measure 0.49 to 0.60 eV. So a low calculated electron barrier on Ge, or a high one for holes, is probably not a real contact's.", "notes": ["every interface is clean and at 0 K; the search lets the outer 3 to 4 Å of each crystal mix, which for a reactive metal can take up most or all of the contact, as that may be only 11 Å thick", "the search is short and can miss the lowest arrangement, and the barriers have no image lowering or band bending", "the k-mesh is shifted to leave out the zone's centre, so states at a band's very edge aren't sampled; a negative barrier means that the Fermi level lies in the band, and its size is rough", "VASP supplied the band edges' small steps from the k-mesh to the true extrema, and the spin–orbit shift"], "caution": "Some of these results are doubtful; see the notes after them.", "electron_barrier_eV": 0.52, "hole_barrier_eV": 0.13, "hse06_band_gap_eV": 0.65, "interface_energy_J_per_m2": 0.35, "interface_energy_with_no_reservoir_J_per_m2": 0.59, "values_are": "means over the cells", "cells_without_a_result": 0, "barrier_standard_error_eV": 0.08, "barrier_standard_error_is": "from the 0.14 eV by which such a contact's cells usually scatter", "chemical_potentials_against_the_elements_eV": {"Ge": 0.0, "Sc": -0.7, "Ga": -0.7}, "cells": [{"contact_face": "(111)", "contact_strains_percent": [6.8, 3.2], "area_angstrom2": 97.6, "formula": "Ga28Ge110Sc32", "electron_barrier_eV": 0.54, "hole_barrier_eV": 0.11, "interface_energy_J_per_m2": 0.24, "k_mesh": [4, 2, 1], "largest_force_eV_per_angstrom": 0.044, "relaxation_settled": true, "thickest_mixed_layer_angstrom": 2.7, "contact_atoms": 60, "contact_atoms_over_3.6_angstrom_from_the_semiconductors": 30, "structure_from_the_learned_potential": {"lattice_angstrom": [[0.0, 6.951, 0.0], [-14.047, -3.476, 0.0], [6.241, 2.917, 38.315]], "species": ["Sc", "Sc", "Sc", "Ga", "Ga", "Ga", "Ga", "Ga", "Ga", "Ga", "Ge", "Ga", "Sc", "Sc", "Sc", "Sc", "Sc", "Sc", "Ge", "Ge", "Ge", "Ge", "Ge", "Ge", "Sc", "Ge", "Ge", "Ge", "Ge", "Ge", "Ge", "Ge", "Ge", "Ge", "Ge", "Ge", "Ge", "Ge", "Ge", "Ge", "Ge", "Ge", "Ge", "Ge", "Ge", "Ge", "Ge", "Ge", "Ge", "Ge", "Ge", "Ge", "Ge", "Ge", "Ge", "Ge", "Ge", "Ge", "Ge", "Ge", "Ge", "Ge", "Ge", "Ge", "Ge", "Ge", "Ge", "Ge", "Ge", "Ge", "Ge", "Ge", "Ge", "Ge", "Ge", "Ge", "Ge", "Ge", "Ge", "Ge", "Ge", "Ge", "Ge", "Ge", "Ge", "Ge", "Ge", "Ge", "Ge", "Ge", "Ge", "Ge", "Ge", "Ge", "Ge", "Ge", "Ge", "Ge", "Ge", "Ge", "Ge", "Ge", "Ge", "Ge", "Ge", "Ge", "Ge", "Ge", "Ge", "Ge", "Ge", "Ge", "Ge", "Ge", "Ge", "Ge", "Ge", "Ge", "Ge", "Ge", "Ge", "Sc", "Ge", "Ge", "Ge", "Ge", "Ge", "Ge", "Sc", "Sc", "Sc", "Sc", "Sc", "Sc", "Ga", "Ge", "Ga", "Ga", "Ga", "Ga", "Ga", "Ga", "Ga", "Sc", "Sc", "Sc", "Sc", "Sc", "Sc", "Ga", "Ga", "Ga", "Ga", "Ga", "Ga", "Sc", "Sc", "Sc", "Sc", "Sc", "Sc", "Ga", "Ga", "Ga", "Ga", "Ga", "Ga", "Sc", "Sc", "Sc"], "cartesian_positions_angstrom": [[-3.547, 0.932, -16.598], [-12.898, 0.857, -16.47], [-8.282, 4.336, -16.436], [-5.324, 5.741, -16.115], [-10.205, 2.209, -16.054], [-0.662, 2.17, -16.11], [-2.589, 6.053, -14.622], [-7.022, 2.626, -14.498], [-7.09, -1.529, -14.222], [-12.17, -1.036, -14.168], [-2.627, 2.002, -14.25], [-11.972, 1.722, -14.115], [-9.179, 0.385, -14.075], [-0.777, 3.97, -13.866], [-4.521, 4.011, -13.952], [-5.085, 0.67, -13.701], [-0.045, 0.337, -13.851], [-9.944, 3.788, -13.706], [-2.138, 5.569, -12.061], [-7.923, 2.325, -12.011], [-13.92, -1.076, -11.868], [-10.104, -1.061, -11.871], [-6.083, -1.239, -11.842], [-11.991, 2.373, -11.732], [-2.701, 2.669, -11.494], [-5.699, 3.308, -11.24], [-3.953, 0.098, -11.151], [-0.096, 6.966, -11.044], [-8.043, 0.032, -11.004], [-9.927, 3.544, -10.929], [-12.018, 0.047, -10.844], [-2.032, 3.453, -8.887], [-5.918, 3.462, -8.719], [-3.99, -0.049, -8.654], [-0.058, 6.94, -8.572], [-8.001, 0.033, -8.554], [-9.993, 3.524, -8.503], [-12.069, 0.038, -8.443], [-2.044, 1.222, -7.802], [-3.937, 4.586, -7.803], [-5.964, 1.171, -7.801], [-7.927, 4.639, -7.799], [-0.115, 4.596, -7.796], [-12.067, -2.318, -7.775], [-10.019, 1.176, -7.752], [-8.027, 4.634, -5.325], [-4.013, 4.634, -5.325], [-6.02, 1.158, -5.325], [0.0, 4.634, -5.325], [-2.007, 1.158, -5.325], [-10.033, 1.158, -5.325], [-12.04, -2.317, -5.325], [-6.02, -1.158, -4.506], [-2.007, 5.793, -4.506], [-4.013, 2.317, -4.506], [-12.04, 2.317, -4.506], [0.0, 2.317, -4.506], [-8.027, 2.317, -4.506], [-10.033, -1.158, -4.506], [-6.02, -1.158, -2.048], [-2.007, 5.793, -2.048], [-4.013, 2.317, -2.048], [-12.04, 2.317, -2.048], [0.0, 2.317, -2.048], [-8.027, 2.317, -2.048], [-10.033, -1.158, -2.048], [-4.013, 0.0, -1.229], [0.0, 6.951, -1.229], [-2.007, 3.476, -1.229], [-10.033, 3.476, -1.229], [-12.04, 0.0, -1.229], [-6.02, 3.476, -1.229], [-8.027, 0.0, -1.229], [-4.013, 0.0, 1.229], [0.0, 6.951, 1.229], [-2.007, 3.476, 1.229], [-10.033, 3.476, 1.229], [-12.04, 0.0, 1.229], [-6.02, 3.476, 1.229], [-8.027, 0.0, 1.229], [-2.007, 1.158, 2.048], [-12.04, -2.317, 2.048], [0.0, 4.634, 2.048], [-8.027, 4.634, 2.048], [-10.033, 1.158, 2.048], [-4.013, 4.634, 2.048], [-6.02, 1.158, 2.048], [-2.007, 1.158, 4.506], [-12.04, -2.317, 4.506], [0.0, 4.634, 4.506], [-8.027, 4.634, 4.506], [-10.033, 1.158, 4.506], [-4.013, 4.634, 4.506], [-6.02, 1.158, 4.506], [0.0, 2.317, 5.325], [-10.033, -1.158, 5.325], [-12.04, 2.317, 5.325], [-6.02, -1.158, 5.325], [-8.027, 2.317, 5.325], [-2.007, 5.793, 5.325], [-4.013, 2.317, 5.325], [-12.055, 2.3, 7.751], [-10.007, -1.158, 7.774], [-7.914, 2.358, 7.793], [-0.098, 2.316, 7.797], [-2.061, 5.779, 7.8], [-4.093, 2.364, 7.803], [-5.983, -1.219, 7.802], [-10.007, 3.438, 8.446], [-12.079, -0.046, 8.504], [-0.026, 6.922, 8.551], [-7.971, 0.014, 8.568], [-4.032, 0.047, 8.656], [-2.108, 3.489, 8.715], [-5.999, 3.501, 8.885], [-10.061, 3.431, 10.847], [-12.149, -0.063, 10.932], [-14.038, 3.452, 10.999], [-7.935, -0.007, 11.039], [-4.076, -0.094, 11.154], [-2.328, 3.653, 11.231], [-5.333, 4.291, 11.489], [-10.088, 1.105, 11.736], [-11.979, -2.41, 11.868], [-1.949, 1.248, 11.84], [-8.156, 4.554, 11.862], [-5.894, 1.385, 12.051], [-0.104, 4.626, 12.0], [-12.117, -0.328, 13.722], [-2.918, -0.668, 13.706], [-3.5, 2.946, 13.938], [-7.976, -0.329, 13.837], [-7.237, 2.988, 13.864], [-12.906, 3.081, 14.059], [-10.093, 1.758, 14.118], [-5.388, 4.963, 14.237], [-9.885, -2.438, 14.177], [-0.922, 1.544, 14.218], [-0.991, 4.33, 14.491], [-5.428, 0.905, 14.609], [-7.355, 4.79, 16.101], [-11.86, 1.281, 16.047], [-2.694, 1.226, 16.11], [-13.79, -0.84, 16.441], [-9.165, 2.634, 16.468], [-4.478, -0.914, 16.591], [-10.075, -0.83, 16.626], [-5.435, 2.738, 16.811], [-0.781, 6.134, 16.741], [-12.076, -3.098, 16.814], [-7.311, 0.423, 16.764], [-2.716, 3.811, 16.904], [-10.238, 3.768, 18.685], [-5.577, 0.238, 18.819], [-0.822, 3.737, 18.721], [-12.156, 1.532, 18.808], [-7.51, -1.967, 18.886], [-2.819, 1.489, 18.884], [-8.309, 1.439, 19.425], [-3.662, 4.893, 19.502], [-12.994, -2.014, 19.424], [-10.238, -0.767, 19.485], [-5.581, 2.656, 19.612], [-0.951, 6.167, 19.586], [-8.503, -0.967, 21.534], [-3.745, 2.562, 21.476], [-13.106, 2.603, 21.395], [-10.382, 3.668, 21.489], [-5.74, 0.295, 21.681], [-0.995, 3.758, 21.567]]}, "structure_relaxed_in_r2scan": {"lattice_angstrom": [[0.0, 6.951, 0.0], [-14.047, -3.476, 0.0], [6.234, 2.904, 38.301]], "species": ["Sc", "Sc", "Sc", "Ga", "Ga", "Ga", "Ga", "Ga", "Ga", "Ga", "Ge", "Ga", "Sc", "Sc", "Sc", "Sc", "Sc", "Sc", "Ge", "Ge", "Ge", "Ge", "Ge", "Ge", "Sc", "Ge", "Ge", "Ge", "Ge", "Ge", "Ge", "Ge", "Ge", "Ge", "Ge", "Ge", "Ge", "Ge", "Ge", "Ge", "Ge", "Ge", "Ge", "Ge", "Ge", "Ge", "Ge", "Ge", "Ge", "Ge", "Ge", "Ge", "Ge", "Ge", "Ge", "Ge", "Ge", "Ge", "Ge", "Ge", "Ge", "Ge", "Ge", "Ge", "Ge", "Ge", "Ge", "Ge", "Ge", "Ge", "Ge", "Ge", "Ge", "Ge", "Ge", "Ge", "Ge", "Ge", "Ge", "Ge", "Ge", "Ge", "Ge", "Ge", "Ge", "Ge", "Ge", "Ge", "Ge", "Ge", "Ge", "Ge", "Ge", "Ge", "Ge", "Ge", "Ge", "Ge", "Ge", "Ge", "Ge", "Ge", "Ge", "Ge", "Ge", "Ge", "Ge", "Ge", "Ge", "Ge", "Ge", "Ge", "Ge", "Ge", "Ge", "Ge", "Ge", "Ge", "Ge", "Ge", "Ge", "Sc", "Ge", "Ge", "Ge", "Ge", "Ge", "Ge", "Sc", "Sc", "Sc", "Sc", "Sc", "Sc", "Ga", "Ge", "Ga", "Ga", "Ga", "Ga", "Ga", "Ga", "Ga", "Sc", "Sc", "Sc", "Sc", "Sc", "Sc", "Ga", "Ga", "Ga", "Ga", "Ga", "Ga", "Sc", "Sc", "Sc", "Sc", "Sc", "Sc", "Ga", "Ga", "Ga", "Ga", "Ga", "Ga", "Sc", "Sc", "Sc"], "cartesian_positions_angstrom": [[-3.489, 0.957, -16.591], [-12.856, 0.841, -16.452], [-8.223, 4.35, -16.436], [-5.286, 5.762, -16.109], [-10.157, 2.22, -16.071], [-0.614, 2.182, -16.099], [-2.598, 6.046, -14.663], [-7.091, 2.61, -14.441], [-7.077, -1.526, -14.207], [-12.186, -1.04, -14.186], [-2.644, 1.99, -14.229], [-11.952, 1.732, -14.123], [-9.177, 0.366, -14.048], [-0.814, 3.968, -13.89], [-4.515, 3.988, -13.937], [-5.081, 0.67, -13.716], [-0.026, 0.339, -13.858], [-9.926, 3.804, -13.704], [-2.127, 5.577, -12.081], [-7.958, 2.364, -11.959], [-13.91, -1.069, -11.904], [-10.098, -1.073, -11.846], [-6.114, -1.207, -11.838], [-11.984, 2.379, -11.753], [-2.66, 2.637, -11.487], [-5.725, 3.35, -11.222], [-3.973, 0.078, -11.159], [-0.084, 6.981, -11.033], [-8.058, 0.053, -10.987], [-9.962, 3.557, -10.895], [-12.012, 0.052, -10.86], [-2.021, 3.464, -8.874], [-5.941, 3.472, -8.693], [-3.999, -0.052, -8.647], [-0.057, 6.949, -8.558], [-8.023, 0.027, -8.538], [-10.014, 3.518, -8.474], [-12.071, 0.036, -8.459], [-2.046, 1.221, -7.797], [-3.94, 4.58, -7.798], [-5.98, 1.167, -7.807], [-7.948, 4.631, -7.795], [-0.102, 4.598, -7.793], [-12.071, -2.314, -7.77], [-10.034, 1.167, -7.748], [-8.027, 4.634, -5.325], [-4.013, 4.634, -5.325], [-6.02, 1.158, -5.325], [0.0, 4.634, -5.325], [-2.007, 1.158, -5.325], [-10.033, 1.158, -5.325], [-12.04, -2.317, -5.325], [-6.02, -1.158, -4.506], [-2.007, 5.793, -4.506], [-4.013, 2.317, -4.506], [-12.04, 2.317, -4.506], [0.0, 2.317, -4.506], [-8.027, 2.317, -4.506], [-10.033, -1.158, -4.506], [-6.02, -1.158, -2.048], [-2.007, 5.793, -2.048], [-4.013, 2.317, -2.048], [-12.04, 2.317, -2.048], [0.0, 2.317, -2.048], [-8.027, 2.317, -2.048], [-10.033, -1.158, -2.048], [-4.013, 0.0, -1.229], [0.0, 6.951, -1.229], [-2.007, 3.476, -1.229], [-10.033, 3.476, -1.229], [-12.04, 0.0, -1.229], [-6.02, 3.476, -1.229], [-8.027, 0.0, -1.229], [-4.013, 0.0, 1.229], [0.0, 6.951, 1.229], [-2.007, 3.476, 1.229], [-10.033, 3.476, 1.229], [-12.04, 0.0, 1.229], [-6.02, 3.476, 1.229], [-8.027, 0.0, 1.229], [-2.007, 1.158, 2.048], [-12.04, -2.317, 2.048], [0.0, 4.634, 2.048], [-8.027, 4.634, 2.048], [-10.033, 1.158, 2.048], [-4.013, 4.634, 2.048], [-6.02, 1.158, 2.048], [-2.007, 1.158, 4.506], [-12.04, -2.317, 4.506], [0.0, 4.634, 4.506], [-8.027, 4.634, 4.506], [-10.033, 1.158, 4.506], [-4.013, 4.634, 4.506], [-6.02, 1.158, 4.506], [0.0, 2.317, 5.325], [-10.033, -1.158, 5.325], [-12.04, 2.317, 5.325], [-6.02, -1.158, 5.325], [-8.027, 2.317, 5.325], [-2.007, 5.793, 5.325], [-4.013, 2.317, 5.325], [-12.039, 2.311, 7.749], [-10.002, -1.16, 7.77], [-7.924, 2.357, 7.792], [-0.078, 2.323, 7.795], [-2.046, 5.787, 7.808], [-4.087, 2.373, 7.798], [-5.98, -1.217, 7.798], [-10.002, 3.442, 8.461], [-12.058, -0.04, 8.476], [-0.003, 6.927, 8.541], [-7.97, 0.006, 8.558], [-4.027, 0.055, 8.651], [-2.086, 3.481, 8.692], [-6.006, 3.49, 8.875], [-10.059, 3.43, 10.862], [-12.11, -0.073, 10.897], [-14.013, 3.427, 10.991], [-7.941, -0.021, 11.032], [-4.054, -0.069, 11.164], [-2.3, 3.608, 11.219], [-5.363, 4.321, 11.488], [-10.086, 1.105, 11.757], [-11.973, -2.394, 11.846], [-1.909, 1.214, 11.841], [-8.161, 4.554, 11.904], [-5.901, 1.386, 12.081], [-0.069, 4.593, 11.963], [-12.145, -0.316, 13.704], [-2.936, -0.659, 13.721], [-3.506, 2.969, 13.931], [-7.995, -0.331, 13.855], [-7.209, 2.996, 13.892], [-12.898, 3.114, 14.04], [-10.114, 1.752, 14.128], [-5.376, 4.97, 14.231], [-9.885, -2.422, 14.188], [-0.94, 1.54, 14.21], [-0.933, 4.352, 14.446], [-5.427, 0.919, 14.662], [-7.398, 4.787, 16.101], [-11.909, 1.274, 16.071], [-2.724, 1.211, 16.112], [-13.842, -0.855, 16.439], [-9.21, 2.655, 16.451], [-4.526, -0.934, 16.589], [-10.1, -0.812, 16.634], [-5.425, 2.742, 16.805], [-0.793, 6.111, 16.719], [-12.1, -3.096, 16.827], [-7.323, 0.435, 16.765], [-2.696, 3.814, 16.889], [-10.238, 3.738, 18.703], [-5.59, 0.245, 18.812], [-0.828, 3.72, 18.74], [-12.156, 1.52, 18.842], [-7.482, -1.964, 18.907], [-2.828, 1.473, 18.902], [-8.34, 1.42, 19.394], [-3.667, 4.888, 19.458], [-12.994, -2.016, 19.4], [-10.233, -0.79, 19.488], [-5.585, 2.668, 19.598], [-0.949, 6.165, 19.562], [-8.503, -0.983, 21.532], [-3.723, 2.551, 21.47], [-13.13, 2.591, 21.41], [-10.399, 3.66, 21.494], [-5.724, 0.266, 21.667], [-0.986, 3.769, 21.582]]}}, {"contact_face": "(111)", "contact_strains_percent": [6.8, 3.2], "area_angstrom2": 97.6, "formula": "Ga27Ge112Sc31", "electron_barrier_eV": 0.49, "hole_barrier_eV": 0.17, "interface_energy_J_per_m2": 0.33, "rough_electron_barriers_at_the_semiconductors_upper_and_lower_faces_from_the_field_in_its_middle_eV": [0.7, 0.27], "k_mesh": [4, 2, 1], "largest_force_eV_per_angstrom": 0.061, "relaxation_settled": true, "thickest_mixed_layer_angstrom": 2.2, "contact_atoms": 58, "contact_atoms_over_3.6_angstrom_from_the_semiconductors": 31, "structure_from_the_learned_potential": {"lattice_angstrom": [[0.0, 6.951, 0.0], [-14.047, -3.476, 0.0], [-3.422, -0.675, 38.512]], "species": ["Sc", "Sc", "Sc", "Ga", "Ga", "Ga", "Ge", "Ga", "Ga", "Ga", "Ga", "Ga", "Sc", "Sc", "Sc", "Sc", "Sc", "Sc", "Ge", "Ge", "Ge", "Ge", "Ge", "Ge", "Ge", "Ge", "Ge", "Ge", "Ge", "Ge", "Ge", "Ge", "Ge", "Ge", "Ge", "Ge", "Ge", "Ge", "Ge", "Ge", "Ge", "Ge", "Ge", "Ge", "Ge", "Ge", "Ge", "Ge", "Ge", "Ge", "Ge", "Ge", "Ge", "Ge", "Ge", "Ge", "Ge", "Ge", "Ge", "Ge", "Ge", "Ge", "Ge", "Ge", "Ge", "Ge", "Ge", "Ge", "Ge", "Ge", "Ge", "Ge", "Ge", "Ge", "Ge", "Ge", "Ge", "Ge", "Ge", "Ge", "Ge", "Ge", "Ge", "Ge", "Ge", "Ge", "Ge", "Ge", "Ge", "Ge", "Ge", "Ge", "Ge", "Ge", "Ge", "Ge", "Ge", "Ge", "Ge", "Ge", "Ge", "Ge", "Ge", "Ge", "Ge", "Ge", "Ge", "Ge", "Ge", "Ge", "Ge", "Ge", "Ge", "Ge", "Ge", "Ge", "Ge", "Ge", "Ge", "Ge", "Ge", "Ge", "Ge", "Sc", "Ge", "Ge", "Ge", "Ge", "Sc", "Sc", "Ge", "Ge", "Sc", "Sc", "Sc", "Sc", "Ga", "Ga", "Ga", "Ga", "Ga", "Ga", "Ga", "Sc", "Sc", "Sc", "Sc", "Sc", "Sc", "Ga", "Ga", "Ga", "Ga", "Ga", "Ga", "Sc", "Sc", "Sc", "Sc", "Sc", "Sc", "Ga", "Ga", "Ga", "Ga", "Ga", "Ga", "Sc", "Sc", "Sc"], "cartesian_positions_angstrom": [[-1.588, -0.125, -16.757], [-6.279, 3.444, -16.696], [-11.022, -0.115, -16.731], [-4.334, 5.536, -16.322], [-13.798, -1.481, -16.356], [-9.126, 2.023, -16.303], [-7.675, -1.828, -14.853], [-2.735, 1.777, -14.707], [-12.112, 1.577, -14.63], [-7.345, 2.467, -14.376], [-2.626, 6.078, -14.359], [-12.042, -1.164, -14.356], [-0.702, 3.85, -14.359], [-5.359, 0.377, -14.293], [-9.254, 0.252, -14.035], [-4.665, 3.966, -13.997], [-13.927, -3.264, -13.961], [-10.087, 3.767, -14.047], [-3.992, 2.093, -12.084], [-5.998, -1.253, -12.081], [-13.955, -1.158, -12.078], [-11.972, 2.223, -12.079], [-2.009, 5.682, -11.955], [-8.044, 2.239, -11.952], [-10.114, -1.242, -11.923], [-2.002, 3.326, -11.149], [-5.986, 3.376, -11.126], [-8.014, -0.128, -11.112], [-13.998, 3.437, -11.118], [-4.028, -0.139, -11.033], [-10.042, 3.416, -11.03], [-12.043, -0.025, -11.008], [-2.012, 3.471, -8.662], [-8.01, 0.002, -8.639], [-6.002, 3.476, -8.645], [-14.033, -3.466, -8.639], [-3.999, 0.0, -8.585], [-10.024, 3.474, -8.581], [-12.047, 0.026, -8.57], [-8.004, 4.641, -7.797], [-4.004, 4.63, -7.791], [-1.994, 1.172, -7.794], [-6.009, 1.166, -7.793], [-0.021, 4.641, -7.794], [-12.036, -2.302, -7.788], [-10.017, 1.151, -7.782], [-8.027, 4.634, -5.325], [-4.013, 4.634, -5.325], [-6.02, 1.158, -5.325], [0.0, 4.634, -5.325], [-2.007, 1.158, -5.325], [-10.033, 1.158, -5.325], [-12.04, -2.317, -5.325], [-6.02, -1.158, -4.506], [-2.007, 5.793, -4.506], [-4.013, 2.317, -4.506], [-12.04, 2.317, -4.506], [0.0, 2.317, -4.506], [-8.027, 2.317, -4.506], [-10.033, -1.158, -4.506], [-6.02, -1.158, -2.048], [-2.007, 5.793, -2.048], [-4.013, 2.317, -2.048], [-12.04, 2.317, -2.048], [0.0, 2.317, -2.048], [-8.027, 2.317, -2.048], [-10.033, -1.158, -2.048], [-4.013, 0.0, -1.229], [0.0, 6.951, -1.229], [-2.007, 3.476, -1.229], [-10.033, 3.476, -1.229], [-12.04, 0.0, -1.229], [-6.02, 3.476, -1.229], [-8.027, 0.0, -1.229], [-4.013, 0.0, 1.229], [0.0, 6.951, 1.229], [-2.007, 3.476, 1.229], [-10.033, 3.476, 1.229], [-12.04, 0.0, 1.229], [-6.02, 3.476, 1.229], [-8.027, 0.0, 1.229], [-2.007, 1.158, 2.048], [-12.04, -2.317, 2.048], [0.0, 4.634, 2.048], [-8.027, 4.634, 2.048], [-10.033, 1.158, 2.048], [-4.013, 4.634, 2.048], [-6.02, 1.158, 2.048], [-2.007, 1.158, 4.506], [-12.04, -2.317, 4.506], [0.0, 4.634, 4.506], [-8.027, 4.634, 4.506], [-10.033, 1.158, 4.506], [-4.013, 4.634, 4.506], [-6.02, 1.158, 4.506], [0.0, 2.317, 5.325], [-10.033, -1.158, 5.325], [-12.04, 2.317, 5.325], [-6.02, -1.158, 5.325], [-8.027, 2.317, 5.325], [-2.007, 5.793, 5.325], [-4.013, 2.317, 5.325], [-0.018, 2.258, 7.772], [-2.057, 5.811, 7.776], [-12.064, 2.279, 7.781], [-9.974, -1.113, 7.822], [-4.04, 2.309, 7.789], [-6.099, -1.116, 7.788], [-7.98, 2.274, 7.8], [-10.025, 3.46, 8.499], [-2.007, 3.48, 8.514], [-12.078, -0.055, 8.576], [-0.023, 6.88, 8.651], [-5.995, 3.523, 8.634], [-4.098, -0.002, 8.654], [-8.009, 0.027, 8.873], [-1.699, 3.72, 10.903], [-9.954, 3.362, 10.93], [-12.286, -0.21, 11.038], [-0.205, 6.539, 11.108], [-4.331, 0.155, 11.142], [-5.945, 3.419, 11.158], [-7.96, -1.957, 11.535], [-7.321, 0.966, 11.474], [-10.056, 0.762, 11.619], [-2.056, 1.251, 11.564], [-12.117, -2.585, 11.841], [-3.761, 4.691, 11.848], [-0.261, 3.02, 13.113], [-5.531, -0.939, 13.55], [-7.359, 3.924, 13.709], [-11.81, 0.846, 13.534], [-9.908, 2.854, 13.649], [-4.603, 2.759, 13.988], [-13.824, 2.855, 13.903], [-9.127, -0.681, 14.038], [-2.266, 1.031, 13.998], [-7.195, 1.401, 14.29], [-11.798, -1.905, 14.286], [-2.466, 5.158, 14.176], [-13.948, -1.851, 15.814], [-4.382, 5.024, 15.98], [-9.106, 1.581, 16.075], [-7.134, 3.794, 16.304], [-11.898, 0.343, 16.207], [-2.608, 0.245, 16.437], [-6.29, 0.396, 16.774], [-10.975, 3.876, 16.744], [-1.636, 3.843, 16.613], [-4.334, 2.6, 16.895], [-8.961, -0.857, 16.931], [-13.692, 2.629, 16.831], [-6.164, 2.82, 18.712], [-10.896, -0.67, 18.652], [-1.43, 6.248, 18.735], [-4.137, 4.982, 18.782], [-8.842, 1.52, 18.874], [-13.557, -1.953, 18.722], [-7.996, -1.87, 19.421], [-12.695, 1.613, 19.388], [-3.342, 1.572, 19.392], [-6.093, 0.4, 19.557], [-10.762, 3.865, 19.55], [-1.375, 3.812, 19.487], [-7.9, 0.473, 21.506], [-12.653, -3.035, 21.455], [-3.254, 3.884, 21.367], [-5.994, 2.758, 21.5], [-10.672, -0.749, 21.486], [-1.326, 6.192, 21.575]]}, "structure_relaxed_in_r2scan": {"lattice_angstrom": [[0.0, 6.951, 0.0], [-14.047, -3.476, 0.0], [-3.415, -0.694, 38.484]], "species": ["Sc", "Sc", "Sc", "Ga", "Ga", "Ga", "Ge", "Ga", "Ga", "Ga", "Ga", "Ga", "Sc", "Sc", "Sc", "Sc", "Sc", "Sc", "Ge", "Ge", "Ge", "Ge", "Ge", "Ge", "Ge", "Ge", "Ge", "Ge", "Ge", "Ge", "Ge", "Ge", "Ge", "Ge", "Ge", "Ge", "Ge", "Ge", "Ge", "Ge", "Ge", "Ge", "Ge", "Ge", "Ge", "Ge", "Ge", "Ge", "Ge", "Ge", "Ge", "Ge", "Ge", "Ge", "Ge", "Ge", "Ge", "Ge", "Ge", "Ge", "Ge", "Ge", "Ge", "Ge", "Ge", "Ge", "Ge", "Ge", "Ge", "Ge", "Ge", "Ge", "Ge", "Ge", "Ge", "Ge", "Ge", "Ge", "Ge", "Ge", "Ge", "Ge", "Ge", "Ge", "Ge", "Ge", "Ge", "Ge", "Ge", "Ge", "Ge", "Ge", "Ge", "Ge", "Ge", "Ge", "Ge", "Ge", "Ge", "Ge", "Ge", "Ge", "Ge", "Ge", "Ge", "Ge", "Ge", "Ge", "Ge", "Ge", "Ge", "Ge", "Ge", "Ge", "Ge", "Ge", "Ge", "Ge", "Ge", "Ge", "Ge", "Ge", "Ge", "Sc", "Ge", "Ge", "Ge", "Ge", "Sc", "Sc", "Ge", "Ge", "Sc", "Sc", "Sc", "Sc", "Ga", "Ga", "Ga", "Ga", "Ga", "Ga", "Ga", "Sc", "Sc", "Sc", "Sc", "Sc", "Sc", "Ga", "Ga", "Ga", "Ga", "Ga", "Ga", "Sc", "Sc", "Sc", "Sc", "Sc", "Sc", "Ga", "Ga", "Ga", "Ga", "Ga", "Ga", "Sc", "Sc", "Sc"], "cartesian_positions_angstrom": [[-1.598, -0.112, -16.778], [-6.337, 3.463, -16.68], [-11.028, -0.048, -16.702], [-4.368, 5.526, -16.299], [-13.812, -1.475, -16.348], [-9.112, 2.066, -16.291], [-7.639, -1.778, -14.825], [-2.666, 1.768, -14.705], [-12.065, 1.618, -14.546], [-7.348, 2.484, -14.357], [-2.613, 6.048, -14.373], [-12.019, -1.214, -14.398], [-0.615, 3.841, -14.372], [-5.333, 0.402, -14.252], [-9.254, 0.252, -14.01], [-4.694, 4.003, -13.932], [-13.966, -3.256, -13.94], [-10.059, 3.783, -14.015], [-3.999, 2.109, -12.07], [-6.015, -1.236, -12.032], [-13.979, -1.173, -12.072], [-11.969, 2.221, -12.068], [-2.038, 5.681, -11.958], [-8.045, 2.27, -11.943], [-10.128, -1.25, -11.914], [-2.0, 3.327, -11.126], [-5.993, 3.384, -11.092], [-8.04, -0.109, -11.096], [-13.996, 3.421, -11.111], [-4.022, -0.124, -11.013], [-10.06, 3.416, -11.005], [-12.06, -0.037, -11.009], [-2.021, 3.478, -8.639], [-8.024, 0.01, -8.62], [-6.006, 3.481, -8.614], [-14.042, -3.473, -8.628], [-4.014, 0.01, -8.568], [-10.024, 3.48, -8.557], [-12.052, 0.018, -8.577], [-8.009, 4.642, -7.794], [-4.008, 4.632, -7.785], [-2.001, 1.168, -7.795], [-6.022, 1.164, -7.785], [-0.018, 4.631, -7.794], [-12.041, -2.307, -7.788], [-10.034, 1.148, -7.781], [-8.027, 4.634, -5.325], [-4.013, 4.634, -5.325], [-6.02, 1.158, -5.325], [0.0, 4.634, -5.325], [-2.007, 1.158, -5.325], [-10.033, 1.158, -5.325], [-12.04, -2.317, -5.325], [-6.02, -1.158, -4.506], [-2.007, 5.793, -4.506], [-4.013, 2.317, -4.506], [-12.04, 2.317, -4.506], [0.0, 2.317, -4.506], [-8.027, 2.317, -4.506], [-10.033, -1.158, -4.506], [-6.02, -1.158, -2.048], [-2.007, 5.793, -2.048], [-4.013, 2.317, -2.048], [-12.04, 2.317, -2.048], [0.0, 2.317, -2.048], [-8.027, 2.317, -2.048], [-10.033, -1.158, -2.048], [-4.013, 0.0, -1.229], [0.0, 6.951, -1.229], [-2.007, 3.476, -1.229], [-10.033, 3.476, -1.229], [-12.04, 0.0, -1.229], [-6.02, 3.476, -1.229], [-8.027, 0.0, -1.229], [-4.013, 0.0, 1.229], [0.0, 6.951, 1.229], [-2.007, 3.476, 1.229], [-10.033, 3.476, 1.229], [-12.04, 0.0, 1.229], [-6.02, 3.476, 1.229], [-8.027, 0.0, 1.229], [-2.007, 1.158, 2.048], [-12.04, -2.317, 2.048], [0.0, 4.634, 2.048], [-8.027, 4.634, 2.048], [-10.033, 1.158, 2.048], [-4.013, 4.634, 2.048], [-6.02, 1.158, 2.048], [-2.007, 1.158, 4.506], [-12.04, -2.317, 4.506], [0.0, 4.634, 4.506], [-8.027, 4.634, 4.506], [-10.033, 1.158, 4.506], [-4.013, 4.634, 4.506], [-6.02, 1.158, 4.506], [0.0, 2.317, 5.325], [-10.033, -1.158, 5.325], [-12.04, 2.317, 5.325], [-6.02, -1.158, 5.325], [-8.027, 2.317, 5.325], [-2.007, 5.793, 5.325], [-4.013, 2.317, 5.325], [-0.012, 2.265, 7.77], [-2.044, 5.81, 7.779], [-12.062, 2.292, 7.788], [-9.98, -1.104, 7.83], [-4.032, 2.304, 7.782], [-6.099, -1.114, 7.787], [-7.984, 2.283, 7.801], [-10.021, 3.469, 8.505], [-2.007, 3.466, 8.485], [-12.077, -0.04, 8.57], [-0.019, 6.888, 8.652], [-5.986, 3.524, 8.616], [-4.081, -0.012, 8.635], [-8.018, 0.025, 8.866], [-1.726, 3.617, 10.872], [-9.986, 3.409, 10.947], [-12.3, -0.165, 11.036], [-0.186, 6.535, 11.118], [-4.34, 0.105, 11.132], [-5.916, 3.412, 11.146], [-7.934, -1.937, 11.504], [-7.322, 0.983, 11.464], [-10.038, 0.81, 11.639], [-2.092, 1.21, 11.569], [-12.14, -2.545, 11.857], [-3.75, 4.674, 11.821], [-0.281, 3.062, 13.075], [-5.556, -0.964, 13.538], [-7.38, 3.898, 13.688], [-11.825, 0.919, 13.51], [-9.921, 2.862, 13.688], [-4.604, 2.768, 13.909], [-13.822, 2.941, 13.877], [-9.142, -0.67, 14.034], [-2.262, 1.092, 14.024], [-7.195, 1.396, 14.257], [-11.8, -1.863, 14.286], [-2.469, 5.132, 14.152], [-13.882, -1.84, 15.879], [-4.392, 4.986, 15.953], [-9.083, 1.562, 16.065], [-7.099, 3.798, 16.284], [-11.843, 0.365, 16.2], [-2.603, 0.202, 16.422], [-6.319, 0.393, 16.755], [-11.022, 3.886, 16.725], [-1.658, 3.825, 16.599], [-4.352, 2.56, 16.866], [-8.961, -0.88, 16.912], [-13.681, 2.606, 16.815], [-6.174, 2.809, 18.696], [-10.873, -0.648, 18.662], [-1.439, 6.24, 18.727], [-4.127, 4.947, 18.773], [-8.816, 1.496, 18.889], [-13.53, -1.971, 18.773], [-8.002, -1.893, 19.414], [-12.654, 1.611, 19.386], [-3.34, 1.54, 19.34], [-6.11, 0.389, 19.537], [-10.748, 3.874, 19.518], [-1.394, 3.804, 19.472], [-7.904, 0.449, 21.496], [-12.644, -2.996, 21.422], [-3.253, 3.866, 21.31], [-6.002, 2.762, 21.498], [-10.678, -0.726, 21.497], [-1.308, 6.185, 21.555]]}}, {"contact_face": "(111)", "contact_strains_percent": [1.4, -6.9], "area_angstrom2": 111.6, "formula": "Ga33Ge117Sc38", "electron_barrier_eV": 0.52, "hole_barrier_eV": 0.13, "interface_energy_J_per_m2": 0.47, "rough_electron_barriers_at_the_semiconductors_upper_and_lower_faces_from_the_field_in_its_middle_eV": [0.62, 0.43], "depth_of_the_deepest_atom_whose_bonding_differs_from_the_bulks_angstrom": 4.2, "k_mesh": [4, 4, 1], "largest_force_eV_per_angstrom": 0.093, "relaxation_settled": true, "thickest_mixed_layer_angstrom": 3.4, "contact_atoms": 71, "contact_atoms_over_3.6_angstrom_from_the_semiconductors": 32, "structure_from_the_learned_potential": {"lattice_angstrom": [[-2.007, 10.427, 0.0], [-10.033, -3.476, 0.0], [0.786, 3.808, 36.153]], "species": ["Ga", "Ga", "Ga", "Ga", "Sc", "Sc", "Sc", "Sc", "Ga", "Sc", "Sc", "Sc", "Ga", "Ga", "Sc", "Ga", "Ga", "Ga", "Ge", "Ge", "Ge", "Sc", "Ga", "Sc", "Ga", "Ge", "Ge", "Sc", "Sc", "Sc", "Sc", "Ge", "Ge", "Ge", "Ge", "Ge", "Ge", "Ge", "Ge", "Ge", "Ge", "Ge", "Ge", "Ge", "Ge", "Ge", "Ge", "Ge", "Ge", "Ge", "Ge", "Ge", "Ge", "Ge", "Ge", "Ge", "Ge", "Ge", "Ge", "Ge", "Ge", "Ge", "Ge", "Ge", "Ge", "Ge", "Ge", "Ge", "Ge", "Ge", "Ge", "Ge", "Ge", "Ge", "Ge", "Ge", "Ge", "Ge", "Ge", "Ge", "Ge", "Ge", "Ge", "Ge", "Ge", "Ge", "Ge", "Ge", "Ge", "Ge", "Ge", "Ge", "Ge", "Ge", "Ge", "Ge", "Ge", "Ge", "Ge", "Ge", "Ge", "Ge", "Ge", "Ge", "Ge", "Ge", "Ge", "Ge", "Ge", "Ge", "Ge", "Ge", "Ge", "Ge", "Ge", "Ge", "Ge", "Ge", "Ge", "Ge", "Ge", "Ge", "Ge", "Ge", "Ge", "Ge", "Ge", "Ge", "Ge", "Ge", "Ge", "Ge", "Ge", "Ge", "Sc", "Ge", "Ge", "Ge", "Ge", "Ge", "Ge", "Ge", "Sc", "Ge", "Sc", "Sc", "Sc", "Sc", "Ga", "Ga", "Ga", "Sc", "Ga", "Ga", "Sc", "Ge", "Ga", "Sc", "Ga", "Ga", "Ga", "Sc", "Sc", "Sc", "Sc", "Sc", "Sc", "Sc", "Ga", "Ga", "Ga", "Ga", "Ga", "Ga", "Ga", "Ga", "Sc", "Sc", "Sc", "Sc", "Sc", "Sc", "Sc", "Sc", "Ga", "Ga", "Ga", "Ga"], "cartesian_positions_angstrom": [[-0.343, 2.343, -14.64], [-1.41, 7.557, -14.506], [-5.845, 3.188, -14.453], [-6.886, 8.441, -14.426], [-7.585, -1.168, -14.408], [-2.992, 3.29, -14.438], [-8.656, 4.044, -14.369], [-4.074, 8.488, -14.327], [-8.499, 6.682, -13.763], [-5.86, 5.822, -13.751], [-10.315, 1.46, -13.62], [-11.24, 6.64, -13.608], [-2.018, 0.733, -13.58], [-3.104, 6.006, -13.642], [-4.764, 0.676, -13.465], [-7.495, 1.552, -13.417], [-9.826, -1.337, -12.141], [-4.806, 3.606, -12.064], [-7.349, -0.397, -11.791], [-2.365, 4.724, -11.716], [-9.208, 5.587, -11.704], [-7.432, 8.033, -11.557], [-8.558, 3.066, -11.553], [-1.442, 7.411, -11.494], [-4.544, 6.777, -11.394], [-2.827, 10.059, -11.253], [-3.559, -0.402, -11.146], [-2.473, 2.119, -11.063], [-6.132, 1.589, -10.501], [-9.922, 0.933, -10.414], [-6.778, 5.024, -10.526], [-10.06, 3.461, -8.877], [-4.03, 6.919, -8.82], [-7.979, 6.991, -8.828], [-2.057, 10.369, -8.769], [-7.999, -0.031, -8.727], [-3.947, -0.024, -8.655], [-1.974, 3.437, -8.656], [-5.979, 3.447, -8.489], [-2.019, 8.062, -7.852], [-8.019, -2.373, -7.889], [-6.002, 8.072, -7.791], [-3.958, 4.644, -7.789], [-8.087, 4.64, -7.813], [-1.96, 1.144, -7.758], [-10.022, 1.196, -7.713], [-6.006, 1.088, -7.725], [-8.027, -2.317, -5.325], [-10.033, 1.158, -5.325], [-6.02, 8.11, -5.325], [-6.02, 1.158, -5.325], [-8.027, 4.634, -5.325], [-2.007, 8.11, -5.325], [-2.007, 1.158, -5.325], [-4.013, 4.634, -5.325], [-6.02, -1.158, -4.506], [-8.027, 2.317, -4.506], [-4.013, 9.268, -4.506], [-4.013, 2.317, -4.506], [-6.02, 5.793, -4.506], [-10.033, 5.793, -4.506], [-10.033, -1.158, -4.506], [-2.007, 5.793, -4.506], [-6.02, -1.158, -2.048], [-8.027, 2.317, -2.048], [-4.013, 9.268, -2.048], [-4.013, 2.317, -2.048], [-6.02, 5.793, -2.048], [-10.033, 5.793, -2.048], [-10.033, -1.158, -2.048], [-2.007, 5.793, -2.048], [-4.013, 0.0, -1.229], [-6.02, 3.476, -1.229], [-2.007, 10.427, -1.229], [-2.007, 3.476, -1.229], [-4.013, 6.951, -1.229], [-8.027, 6.951, -1.229], [-8.027, 0.0, -1.229], [-10.033, 3.476, -1.229], [-4.013, 0.0, 1.229], [-6.02, 3.476, 1.229], [-2.007, 10.427, 1.229], [-2.007, 3.476, 1.229], [-4.013, 6.951, 1.229], [-8.027, 6.951, 1.229], [-8.027, 0.0, 1.229], [-10.033, 3.476, 1.229], [-2.007, 1.158, 2.048], [-4.013, 4.634, 2.048], [-8.027, -2.317, 2.048], [-10.033, 1.158, 2.048], [-2.007, 8.11, 2.048], [-6.02, 8.11, 2.048], [-6.02, 1.158, 2.048], [-8.027, 4.634, 2.048], [-2.007, 1.158, 4.506], [-4.013, 4.634, 4.506], [-8.027, -2.317, 4.506], [-10.033, 1.158, 4.506], [-2.007, 8.11, 4.506], [-6.02, 8.11, 4.506], [-6.02, 1.158, 4.506], [-8.027, 4.634, 4.506], [-10.033, -1.158, 5.325], [-2.007, 5.793, 5.325], [-6.02, -1.158, 5.325], [-8.027, 2.317, 5.325], [-10.033, 5.793, 5.325], [-4.013, 9.268, 5.325], [-4.013, 2.317, 5.325], [-6.02, 5.793, 5.325], [-4.029, 2.286, 7.757], [-10.024, -1.205, 7.762], [-2.012, 5.813, 7.766], [-6.015, -1.261, 7.761], [-3.979, 9.256, 7.806], [-8.07, 2.363, 7.817], [-6.074, 5.9, 7.828], [-9.967, 5.812, 7.833], [-2.005, 3.449, 8.455], [-8.001, -0.007, 8.491], [-6.008, 3.54, 8.511], [-4.043, -0.049, 8.558], [-3.989, 6.946, 8.681], [-11.999, 6.925, 8.673], [-10.095, 3.499, 8.727], [-8.049, 6.972, 8.92], [-1.931, 3.139, 10.84], [-5.928, 3.611, 10.938], [-8.035, 0.082, 10.934], [-4.25, -0.278, 10.987], [-3.38, 6.803, 11.137], [-10.668, 3.565, 11.196], [-1.996, 10.092, 11.202], [-8.099, 7.954, 11.585], [-10.138, 1.11, 11.709], [-2.185, 0.862, 11.807], [-7.753, 5.07, 11.929], [-5.999, 1.245, 11.864], [-3.635, 4.411, 11.964], [-5.713, 6.786, 12.315], [-8.799, -1.923, 12.349], [-10.262, 5.501, 13.142], [-3.002, 8.33, 13.326], [-3.678, -1.006, 13.674], [-5.558, 3.704, 13.673], [-7.802, 0.573, 13.868], [-1.364, 5.99, 13.959], [-10.515, -0.164, 13.935], [-8.37, 3.437, 14.03], [-2.967, 2.085, 14.148], [-0.644, 0.555, 14.223], [-7.394, -2.481, 14.302], [-4.351, 6.423, 14.506], [-7.203, 6.362, 14.541], [-5.311, 1.07, 14.826], [-9.899, 4.058, 15.931], [-2.657, 8.278, 16.145], [-8.841, -1.189, 16.017], [-5.431, 8.178, 16.163], [-4.337, 3.087, 16.198], [-6.025, -1.209, 16.332], [-1.568, 3.155, 16.391], [-7.101, 3.926, 16.506], [-4.33, 5.645, 17.167], [-9.811, 6.618, 16.938], [-3.23, 0.457, 16.903], [-8.841, 1.374, 17.084], [-5.94, 1.367, 17.281], [-1.448, 5.82, 16.994], [-6.992, 6.559, 17.287], [-0.417, 0.559, 17.046], [-7.011, 2.846, 18.966], [-2.5, 7.231, 18.815], [-8.057, 8.021, 18.92], [-1.481, 1.972, 18.882], [-8.73, -1.444, 18.993], [-4.181, 2.912, 19.099], [-9.695, 3.836, 18.925], [-5.23, 8.135, 19.052], [-6.851, 5.461, 19.887], [-2.386, 9.844, 19.7], [-5.873, 0.188, 19.735], [-1.296, 4.626, 19.673], [-8.561, 1.136, 19.887], [-3.977, 5.533, 19.975], [-9.629, 6.388, 19.935], [-3.069, 0.368, 19.865]]}, "structure_relaxed_in_r2scan": {"lattice_angstrom": [[-2.007, 10.427, 0.0], [-10.033, -3.476, 0.0], [0.754, 3.774, 36.152]], "species": ["Ga", "Ga", "Ga", "Ga", "Sc", "Sc", "Sc", "Sc", "Ga", "Sc", "Sc", "Sc", "Ga", "Ga", "Sc", "Ga", "Ga", "Ga", "Ge", "Ge", "Ge", "Sc", "Ga", "Sc", "Ga", "Ge", "Ge", "Sc", "Sc", "Sc", "Sc", "Ge", "Ge", "Ge", "Ge", "Ge", "Ge", "Ge", "Ge", "Ge", "Ge", "Ge", "Ge", "Ge", "Ge", "Ge", "Ge", "Ge", "Ge", "Ge", "Ge", "Ge", "Ge", "Ge", "Ge", "Ge", "Ge", "Ge", "Ge", "Ge", "Ge", "Ge", "Ge", "Ge", "Ge", "Ge", "Ge", "Ge", "Ge", "Ge", "Ge", "Ge", "Ge", "Ge", "Ge", "Ge", "Ge", "Ge", "Ge", "Ge", "Ge", "Ge", "Ge", "Ge", "Ge", "Ge", "Ge", "Ge", "Ge", "Ge", "Ge", "Ge", "Ge", "Ge", "Ge", "Ge", "Ge", "Ge", "Ge", "Ge", "Ge", "Ge", "Ge", "Ge", "Ge", "Ge", "Ge", "Ge", "Ge", "Ge", "Ge", "Ge", "Ge", "Ge", "Ge", "Ge", "Ge", "Ge", "Ge", "Ge", "Ge", "Ge", "Ge", "Ge", "Ge", "Ge", "Ge", "Ge", "Ge", "Ge", "Ge", "Ge", "Ge", "Ge", "Sc", "Ge", "Ge", "Ge", "Ge", "Ge", "Ge", "Ge", "Sc", "Ge", "Sc", "Sc", "Sc", "Sc", "Ga", "Ga", "Ga", "Sc", "Ga", "Ga", "Sc", "Ge", "Ga", "Sc", "Ga", "Ga", "Ga", "Sc", "Sc", "Sc", "Sc", "Sc", "Sc", "Sc", "Ga", "Ga", "Ga", "Ga", "Ga", "Ga", "Ga", "Ga", "Sc", "Sc", "Sc", "Sc", "Sc", "Sc", "Sc", "Sc", "Ga", "Ga", "Ga", "Ga"], "cartesian_positions_angstrom": [[-0.353, 2.356, -14.691], [-1.434, 7.576, -14.543], [-5.84, 3.195, -14.456], [-6.897, 8.435, -14.397], [-7.589, -1.157, -14.432], [-2.994, 3.328, -14.445], [-8.679, 4.047, -14.301], [-4.107, 8.512, -14.292], [-8.531, 6.686, -13.764], [-5.856, 5.815, -13.694], [-10.29, 1.45, -13.626], [-11.261, 6.64, -13.622], [-2.02, 0.774, -13.649], [-3.105, 6.046, -13.596], [-4.74, 0.669, -13.478], [-7.472, 1.552, -13.358], [-9.851, -1.337, -12.171], [-4.84, 3.53, -12.087], [-7.357, -0.446, -11.825], [-2.375, 4.71, -11.727], [-9.228, 5.579, -11.719], [-7.425, 8.018, -11.547], [-8.628, 3.042, -11.556], [-1.428, 7.415, -11.489], [-4.642, 6.936, -11.361], [-2.821, 10.076, -11.254], [-3.557, -0.42, -11.122], [-2.516, 2.095, -11.085], [-6.178, 1.575, -10.512], [-9.965, 0.91, -10.418], [-6.842, 4.997, -10.484], [-10.057, 3.465, -8.863], [-4.022, 6.928, -8.825], [-7.947, 7.017, -8.805], [-2.053, 10.358, -8.769], [-8.026, -0.004, -8.683], [-3.952, -0.025, -8.642], [-1.964, 3.443, -8.648], [-5.997, 3.432, -8.484], [-2.019, 8.061, -7.838], [-8.014, -2.366, -7.898], [-5.986, 8.079, -7.768], [-3.965, 4.637, -7.802], [-8.089, 4.654, -7.802], [-1.954, 1.145, -7.761], [-10.031, 1.214, -7.706], [-6.019, 1.085, -7.723], [-8.027, -2.317, -5.325], [-10.033, 1.158, -5.325], [-6.02, 8.11, -5.325], [-6.02, 1.158, -5.325], [-8.027, 4.634, -5.325], [-2.007, 8.11, -5.325], [-2.007, 1.158, -5.325], [-4.013, 4.634, -5.325], [-6.02, -1.158, -4.506], [-8.027, 2.317, -4.506], [-4.013, 9.268, -4.506], [-4.013, 2.317, -4.506], [-6.02, 5.793, -4.506], [-10.033, 5.793, -4.506], [-10.033, -1.158, -4.506], [-2.007, 5.793, -4.506], [-6.02, -1.158, -2.048], [-8.027, 2.317, -2.048], [-4.013, 9.268, -2.048], [-4.013, 2.317, -2.048], [-6.02, 5.793, -2.048], [-10.033, 5.793, -2.048], [-10.033, -1.158, -2.048], [-2.007, 5.793, -2.048], [-4.013, 0.0, -1.229], [-6.02, 3.476, -1.229], [-2.007, 10.427, -1.229], [-2.007, 3.476, -1.229], [-4.013, 6.951, -1.229], [-8.027, 6.951, -1.229], [-8.027, 0.0, -1.229], [-10.033, 3.476, -1.229], [-4.013, 0.0, 1.229], [-6.02, 3.476, 1.229], [-2.007, 10.427, 1.229], [-2.007, 3.476, 1.229], [-4.013, 6.951, 1.229], [-8.027, 6.951, 1.229], [-8.027, 0.0, 1.229], [-10.033, 3.476, 1.229], [-2.007, 1.158, 2.048], [-4.013, 4.634, 2.048], [-8.027, -2.317, 2.048], [-10.033, 1.158, 2.048], [-2.007, 8.11, 2.048], [-6.02, 8.11, 2.048], [-6.02, 1.158, 2.048], [-8.027, 4.634, 2.048], [-2.007, 1.158, 4.506], [-4.013, 4.634, 4.506], [-8.027, -2.317, 4.506], [-10.033, 1.158, 4.506], [-2.007, 8.11, 4.506], [-6.02, 8.11, 4.506], [-6.02, 1.158, 4.506], [-8.027, 4.634, 4.506], [-10.033, -1.158, 5.325], [-2.007, 5.793, 5.325], [-6.02, -1.158, 5.325], [-8.027, 2.317, 5.325], [-10.033, 5.793, 5.325], [-4.013, 9.268, 5.325], [-4.013, 2.317, 5.325], [-6.02, 5.793, 5.325], [-4.024, 2.294, 7.762], [-10.031, -1.187, 7.769], [-2.005, 5.811, 7.772], [-6.011, -1.247, 7.75], [-3.984, 9.27, 7.805], [-8.057, 2.369, 7.817], [-6.075, 5.909, 7.818], [-9.973, 5.816, 7.836], [-2.006, 3.458, 8.476], [-7.998, 0.002, 8.462], [-6.001, 3.555, 8.498], [-4.04, -0.038, 8.55], [-3.989, 6.962, 8.65], [-12.009, 6.941, 8.657], [-10.081, 3.492, 8.708], [-8.045, 6.985, 8.894], [-1.953, 3.154, 10.872], [-5.935, 3.657, 10.922], [-8.017, 0.147, 10.905], [-4.262, -0.261, 10.981], [-3.379, 6.843, 11.107], [-10.699, 3.597, 11.149], [-1.932, 10.115, 11.186], [-8.095, 7.929, 11.56], [-10.138, 1.132, 11.71], [-2.177, 0.868, 11.831], [-7.756, 5.066, 11.985], [-5.967, 1.32, 11.804], [-3.65, 4.487, 11.972], [-5.732, 6.858, 12.334], [-8.79, -1.876, 12.341], [-10.26, 5.493, 13.152], [-3.022, 8.314, 13.297], [-3.716, -0.956, 13.68], [-5.56, 3.693, 13.666], [-7.818, 0.567, 13.732], [-1.365, 5.969, 13.867], [-10.531, -0.232, 13.944], [-8.36, 3.423, 14.018], [-2.952, 1.89, 14.338], [-0.612, 0.492, 14.21], [-7.376, -2.472, 14.276], [-4.353, 6.421, 14.48], [-7.193, 6.355, 14.56], [-5.473, 1.13, 14.936], [-9.88, 4.053, 15.903], [-2.645, 8.253, 16.113], [-8.847, -1.19, 16.024], [-5.447, 8.173, 16.155], [-4.268, 3.081, 16.234], [-6.04, -1.217, 16.371], [-1.519, 3.136, 16.426], [-7.019, 3.86, 16.472], [-4.336, 5.646, 17.139], [-9.814, 6.62, 16.867], [-3.214, 0.417, 16.958], [-8.788, 1.377, 17.035], [-5.861, 1.341, 17.4], [-1.455, 5.801, 16.941], [-7.014, 6.512, 17.293], [-0.398, 0.523, 17.065], [-7.02, 2.848, 18.961], [-2.498, 7.223, 18.815], [-8.058, 7.996, 18.94], [-1.493, 1.934, 18.904], [-8.717, -1.454, 18.946], [-4.182, 2.906, 19.122], [-9.709, 3.817, 18.873], [-5.242, 8.112, 19.057], [-6.865, 5.459, 19.918], [-2.417, 9.827, 19.712], [-5.864, 0.16, 19.772], [-1.299, 4.612, 19.606], [-8.561, 1.116, 19.846], [-3.991, 5.52, 19.96], [-9.648, 6.356, 19.934], [-3.071, 0.331, 19.92]]}}], "notes_on_the_results": {"notes": ["at electron barriers under 0.28 eV the Fermi level is inside r²SCAN's own conduction band, whose electrons may hold the barrier up", "at hole barriers under 0.02 eV the Fermi level is inside r²SCAN's own valence band, whose holes may hold the barrier up", "in all of its cells the two crystals have mixed, so the interface isn't abrupt: the barrier there is that of the mixed layer found, and not of the contact's own crystal and face, and the interface energy includes the heat of that reaction, as far as this thin cell and short search let it go", "the search could add or remove atoms at the chemical potentials given, as if from a reservoir, and the interface energy includes what that gained; had the two crystals been their only source, with pure elements left over, the same cells would give 0.59 J/m², or less if those elements reacted in turn"]}, "run_times": ["structure search with the learned potential PET-MAD, 3 runs (170 to 188 atoms): 715 to 884 s each on 16 vCPUs (AMD EPYC).", "r²SCAN relaxation in our DFT code, 2 runs (170 atoms): 292 to 303 s each on 16 vCPUs (Intel Xeon).", "r²SCAN single point in our DFT code (170 atoms): 177 s on 60 vCPUs (AMD EPYC).", "r²SCAN single point in our DFT code, 2 runs (170 to 188 atoms): 102 to 219 s each on 60 vCPUs (AMD EPYC, Intel Xeon).", "r²SCAN relaxation in our DFT code (188 atoms): 174 s on 60 vCPUs (Intel Xeon)."]}